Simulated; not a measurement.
{"formula": "MgZrSe2", "space_group": "P6_3/mmc", "property": "refractive index and optical absorption", "method": {"name": "r²SCAN by independent particles, moved to HSE06's gap, without excitons, local fields, phonons or spin–orbit coupling", "program": "dft", "known_error": "In our tests on 54 crystals with direct gaps over 1.2 eV, it missed the refractive index measured below the gap by 3% on average, while Abbe numbers were about a quarter too high, and absorption near the edge was often only half the measured."}, "notes": ["Coordinates of k are in the reciprocal axes of the conventional cell."], "values": {"refractive_index_at_long_wavelengths": 3.62, "electronic_permittivity": 13.1, "refractive_index_at_589_nm": 3.23, "refractive_index_at_589_nm_by_polarisation": {"across c": 3.46, "along c": 3.09}, "birefringence_at_long_wavelengths": 0.819, "birefringence_at_589_nm": 0.365, "abbe_number": null, "onset_of_direct_absorption_at_1_per_μm_eV": 1.36, "onset_above_band_gap_eV": 0.68, "onset_of_direct_absorption_at_10_per_μm_eV": 1.54, "direct_absorption_at_589_nm_per_μm": 46, "efficiency_of_an_ideal_solar_cell_0.5_μm_thick_by_direct_absorption_percent": 12.3}, "structure": {"cell": {"a": 3.738, "c": 13.397}, "sites": [["Mg", "2a", 0, 0, 0], ["Zr", "2b", 0, 0, 0.25], ["Se", "4f", "1/3", "2/3", 0.1203]], "relaxed_in": "r²SCAN", "starting_structure": "a calculated one from the Open Quantum Materials Database"}, "ground_state": {"method": "r²SCAN", "program": "dft", "energy_above_hull_meV_per_atom": 82, "magnetic_order": "none"}, "notes_on_the_results": {"notes": ["Every transition is moved up by 0.21 eV, which makes the least direct gap 1.27 eV, as in HSE06. The band gap in HSE06 is 0.68 eV, and without phonons nothing is absorbed between the two.", "The transition across r²SCAN's least direct gap, at a point near k = (0.12, 0, 0), is weak: its Kane energy 2|p|²/m is 0.01 eV, as a mean over polarisations (0.02 across c and 0.00 along c). The first transition at that point whose mean Kane energy is 1 eV or more lies 0.73 eV higher.", "Some polarisation reaches 1 per μm at 1.33 eV, and at 1.59 eV all of them do, a spread of 0.26 eV. By axis, it is first reached at 1.33 eV across c and 1.59 eV along c.", "Up to 8 eV, the mean ε₂, smoothed by 0.1 eV, has peaks of 21 at 1.8 eV and 14 at 5.9 eV.", "Light of 589 nm lies above the direct gap, so the index there is the real part of a complex one, which we haven't tested and which can change fast with the wavelength. The mean index doesn't rise from 656 nm to 486, where it is 3.73 and 2.63, so it has no Abbe number.", "Sunlight (AM1.5G) offers 61.1 mA/cm² above the band gap of 0.68 eV, of which a film 500 nm thick on a mirror, with no reflection at its front, absorbs 34.4 by direct transitions. With only the radiative loss of a perfect absorber with that gap, a film's efficiency would be 12.3%. With so indirect a gap a real film also absorbs with a phonon's help, as silicon does, and could be far more efficient.", "The onsets share the error of HSE06's gap. In our tests on 27 semiconductors to which it gave under 1 eV, HSE06 missed the measured gap by 0.2 eV on average.", "The remaining notes are on the crystal's structure and ground state.", "At its size, the gap in r²SCAN is typically 20 to 40% too narrow, by our tests, and can be under half the real one."]}, "run_times": {"this_property": ["HSE06 single point with band energies (8 atoms, 98 k-points, bands at 6 k-points): 24 s on 16 vCPUs (AMD EPYC).", "r²SCAN single point with independent-particle optics (8 atoms, 300 k-points, 96 bands, k·p interpolation between the k-points): 33 s on 4 vCPUs (AMD EPYC).", "r²SCAN single point with independent-particle optics (8 atoms, 300 k-points, 1 k-point for the optics, 22 empty bands): 12 s on 4 vCPUs (AMD EPYC).", "Together these used 9.4 vCPU-minutes."]}}